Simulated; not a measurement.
{"formula": "Ca2AgFeO3Se", "space_group": "P4/nmm", "property": "vacancy", "of": {"defect": "O vacancy", "charge": 0}, "method": {"name": "r²SCAN supercell, relaxed in a fixed cell", "program": "dft", "known_error": "In 25 pure metals the vacancy's energy was 0.3 eV from the measured one on average and up to 1.1 eV off, and O's in twelve oxides 0.8 eV and up to 1.9; no alloy or metallic compound was checked, and of magnetic compounds only two oxides, whose O vacancies were 0.3 and 0.9 eV too high."}, "notes": ["Only the neutral defect was calculated, though in a crystal with a gap a charged one may cost less.", "An element's sites are numbered in the order in which the structure lists them.", "The remaining notes are on the crystal's structure and ground state.", "r²SCAN can choose the wrong magnetic order, or give one to a crystal that really has none."], "caution": "The crystal's structure or ground state is in some doubt; see the notes after the results.", "structure": {"origin_choice": 2, "cell": {"a": 3.877, "c": 16.014}, "sites": [["Ag", "2a", 0.75, 0.25, 0], ["Ca", "2c", 0.25, 0.25, 0.2136], ["Ca", "2c", 0.25, 0.25, 0.4191], ["Fe", "2c", 0.25, 0.25, 0.6747], ["O", "2c", 0.25, 0.25, 0.5577], ["O", "4f", 0.75, 0.25, 0.3053], ["Se", "2c", 0.25, 0.25, 0.8755]], "relaxed_in": "r²SCAN", "starting_structure": "a calculated one from the Open Quantum Materials Database"}, "values": {"formation_energy_with_its_atom_put_in_its_element_eV": null, "element_as": null, "change_of_net_moment_muB": null}, "ground_state": {"method": "r²SCAN", "program": "dft", "energy_above_hull_meV_per_atom": 26, "magnetic_order": "antiferromagnetic"}, "notes_on_the_results": {"notes": ["Its energy isn't settled. Of the 88 atoms over 5.2 Å away, it moves 12 by more than the 0.5 Å that is allowed. The largest such move is Ag's 0.85 Å, so the supercell may be too small for it, or the crystal unstable. The crystal itself has a lower form, into which the defect lets it relax. With the atom put back, the supercell of 128 atoms relaxes to 6 meV per atom under the crystal, or 0.76 eV in all. There Ag has moved furthest, by 0.84 Å, and to within 0.1 Å the space group is Cmm2. In a supercell of 128 atoms that repeats every 11.0 Å, the calculation gave 4.48 eV for the vacancy on O2, against O₂ molecules. The vacancy is set against the supercell relaxed without it, which lies 0.76 eV under the undistorted crystal. A lone vacancy's energy in this crystal may be very different, so nothing here counts as a value. A learned potential (PET-OMat) finds the crystal itself ready to distort, as DFT does, so DFT started from the undistorted crystal. Other minima weren't looked for, and one may be lower.", "The remaining notes are on the crystal's structure and ground state.", "Without a U, the gap in r²SCAN of a compound with moments on an open d shell can be several times too narrow."]}, "run_times": {"this_property": ["The learned potential PET-OMat, relaxations of a supercell with a vacancy (127 atoms, 2 defect positions): 3.8 min on 16 vCPUs (AMD EPYC).", "r²SCAN relaxation in a fixed cell, 3 runs (4 k-points, spin-polarised): from 2.2 min (127 atoms, 8 steps) to 3.6 min (127 atoms, 10 steps) on 16 vCPUs (AMD EPYC), summing to 8.1 min.", "r²SCAN single point, 4 runs (spin-polarised): from 18 s (32 atoms, 32 k-points) to 3.4 min (127 atoms, 8 k-points) on 16 vCPUs (AMD EPYC), summing to 8.5 min.", "r²SCAN single point (32 atoms, 16 k-points, spin-polarised): 41 s on 4 vCPUs (Intel Xeon).", "Together these used 5.5 vCPU-hours.", "Its runs, timed or not, include those on the perfect crystal, but not any shared ones behind its element's energy."]}}